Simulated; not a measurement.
{"formula": "K2PaNpS4", "space_group": "P2/m", "property": "electric field gradients and quadrupole couplings", "method": {"name": "r²SCAN+rVV10", "program": "dft", "known_error": "In our tests on 74 crystals, none a known magnet or with a U, 83 quadrupole couplings lay typically 10% from the measured ones, but small ones can be far off, and in four salts with nearly degenerate d orbitals Fe's Mössbauer splittings were mostly 1.6 to 3 times too large."}, "notes": ["The gradients are for atoms at rest. Vzz is the tensor's principal value of largest size. A coupling is the size of eQVzz/h, for the isotope's tabulated quadrupole moment Q (Stone, IAEA, INDC(NDS)-0833, 2021). A site's number counts its element's sites in the structure's order.", "Spin–orbit coupling is left out, which can move the gradients at and beside Pa and Np. In our tests it moved some heavy elements' by next to nothing, and Bi's in Bi₂Se₃ by over half.", "The gradients are those of the magnetic state, whose order, uneven filling of the orbitals or slight distortion can give a site a gradient or an asymmetry that the structure's symmetry forbids. Where it makes a site's atoms differ, the largest is given. An NQR line leaves out the hyperfine field of that order, which would split it.", "The remaining notes are on the crystal's structure and ground state.", "Few compounds of Pa have been made, so a missing competing phase is likelier than usual.", "A partly filled 5f shell has several states in r²SCAN, and a calculation can end in one that is up to 0.1 eV per atom above the lowest, with another gap and another ranking of the magnetic orders.", "The ground state's moments on protactinium and neptunium are the spins alone, without the orbital moments that spin–orbit coupling brings. The real moments on protactinium and neptunium, and their order, may be quite different, or they may vanish.", "r²SCAN puts the filled 5f levels of protactinium and neptunium too high and the empty ones too low, which can close a gap.", "r²SCAN+rVV10 can give a metal moments that are too large, or that the real one lacks, and can choose the wrong order."], "caution": "Some of these results are doubtful; see the notes after them.", "structure": {"cell": {"a": 7.064, "b": 4.052, "c": 7.711, "beta": 107.48}, "sites": [["K", "1a", 0, 0, 0], ["K", "1e", 0.5, 0.5, 0], ["Pa", "1f", 0, 0.5, 0.5], ["Np", "1g", 0.5, 0, 0.5], ["S", "2m", 0.2328, 0, 0.71], ["S", "2n", 0.2556, 0.5, 0.2881]], "relaxed_in": "r²SCAN+rVV10", "starting_structure": "a calculated one from the Alexandria database"}, "values": {"sites": {"K1": {"Vzz_1e21_V_per_m2": -1.75, "asymmetry": 0.21, "Vzz_axis": "at 47° to its shortest bond (to S)", "isotope": "39K", "quadrupole_coupling_size_MHz": 2.56, "highest_NQR_line_MHz": 1.29}, "K2": {"Vzz_1e21_V_per_m2": -1.61, "asymmetry": 0.12, "Vzz_axis": "at 47° to its shortest bond (to S)", "isotope": "39K", "quadrupole_coupling_size_MHz": 2.35, "highest_NQR_line_MHz": 1.18}, "Pa": {"Vzz_1e21_V_per_m2": null}, "Np": {"Vzz_1e21_V_per_m2": null}, "S1": {"Vzz_1e21_V_per_m2": null}, "S2": {"Vzz_1e21_V_per_m2": null}}}, "ground_state": {"method": "r²SCAN+rVV10", "program": "dft", "energy_above_hull_meV_per_atom": 33, "magnetic_order": "antiferromagnetic", "kind_of_order_is_decided_in_this_method": false}, "notes_on_the_results": {"notes": ["In 10²¹ V/m², Vzz comes out as +9.45 (asymmetry 0.39) at Pa and +10.2 (asymmetry 0.59) at Np. That isn't given as a value, since the f shell may be partly filled, and this calculation can't be relied on for which of its orbitals are filled.", "In 10²¹ V/m², Vzz comes out as +0.4 (asymmetry 0.64) at S1 and −0.29 (asymmetry 1.00) at S2. That isn't given as a value, since it changes much with the k-points.", "Where the asymmetry is near 1, Vzz's sign and axis say little.", "The remaining notes are on the crystal's structure and ground state.", "The magnetic order is undecided, since the lowest states are too close to rank with confidence.", "Spin–orbit coupling takes the ground state's density of states at the Fermi level from 0.22 to 0.37 per eV per atom."]}, "run_times": {"this_property": ["r²SCAN+rVV10 single point with electric field gradients, with its SCF unconverged (32 atoms, 140 k-points, spin-polarised): 19 min on 16 vCPUs (Intel Xeon).", "r²SCAN+rVV10 single point with electric field gradients (32 atoms, 140 k-points, spin-polarised): 23 min on 32 vCPUs (Intel Xeon).", "r²SCAN+rVV10 single point with electric field gradients (32 atoms, 60 k-points, spin-polarised): 8.9 min on 16 vCPUs (Intel Xeon).", "Together these used 20 vCPU-hours."]}}